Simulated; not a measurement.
{"formula": "CaSc2S4", "space_group": "Pnma", "property": "point defect", "of": {"defect": "La on Ca's site"}, "method": {"name": "HSE06 supercell at one k-point, with the atoms held where r²SCAN left them after a search in PBEsol, and corrected for its size", "program": "VASP 6.6.1, with our DFT code for the band gap and the permittivities, and pydefect 0.10.1 for the correction"}, "notes": ["Charges from +1 to −1 were calculated, in a supercell of 84 atoms whose images lie 11.2 Å apart. There, at one mean-value k-point, away from Γ, VASP relaxed ten defect structures with PBEsol, and then, with r²SCAN, the best at each charge that the defect held. A relaxation stops, often at its first step in the second functional, once it is predicted to gain under 4 meV more in the first or 8 meV in the second, and that gain is counted. One that runs out of steps may have up to 50 meV left. The size correction (after Kumagai and Oba) uses a static permittivity of 17.9 to 20.0 by axis.", "Only the nearest neighbours are listed, so longer bonds may be left out.", "A shallow level's depth isn't the hybrid's own, since the model takes its mass and permittivity from the study in r²SCAN.", "The remaining notes are on the crystal's structure and ground state.", "The gap in r²SCAN is typically 20 to 30% too narrow, by our tests."], "caution": "Some of these results are doubtful; see the notes after them.", "structure": {"cell": {"a": 11.541, "b": 3.735, "c": 13.491}, "sites": [["Ca", "4c", 0.2399, 0.25, 0.1668], ["Sc", "4c", 0.0574, 0.25, 0.3879], ["Sc", "4c", 0.0857, 0.25, 0.9033], ["S", "4c", 0.0916, 0.25, 0.5748], ["S", "4c", 0.298, 0.25, 0.831], ["S", "4c", 0.3747, 0.25, 0.533], ["S", "4c", 0.4668, 0.25, 0.285]], "relaxed_in": "r²SCAN", "starting_structure": "a measured one from the Crystallography Open Database"}, "values": {"host_band_gap_eV": 2.27, "stable_charges": [1, 0], "transition_levels": [{"charges": "+1/0", "above_valence_band_eV": 2.24, "below_conduction_band_eV": 0.03, "kind": "shallow donor"}]}, "ground_state": {"method": "r²SCAN", "program": "our DFT code", "energy_above_hull_meV_per_atom": 0, "magnetic_order": "none"}, "notes_on_the_results": {"notes": ["VASP then ran HSE06 on two of the defect's structures and on the perfect cell, with the atoms held. Those are the states that were stable in r²SCAN or might become so, with any other spin that lay lowest in PBEsol but that neither of the two could hold, and the hybrid hasn't tested any other charge. The valence-band top is the perfect cell's highest level, moved by r²SCAN's step from its k-point to the true top, and the gap of 2.3 eV is HSE06's by our DFT code.", "As the Fermi level rises through the gap, the defect's charge goes from +1 to 0. (+1/0) is shallow: no deeper state of its electron was found, and a hydrogen-like model with a calculated band mass of 0.66 free-electron masses binds it by roughly 0.025 eV. No negative state was found to be stable in the gap.", "Counting from the valence-band top, the study from r²SCAN's energies, in the same gap, has (+1/0) shallow, about 0.025 eV from the conduction-band bottom by a hydrogen-like model.", "At a charge of +1, it has 8 S at 2.90 to 3.12 Å, where Ca had 8 S at 2.91 to 3.22 Å.", "Where La has a partly filled d or f shell, its levels are less sure, since its structures and spins come from semilocal functionals, and a hybrid too can misplace such a shell. At a charge of −1 the extra electrons spread widely from each of the search's usual starting structures that settled in PBEsol, whose conduction band lies too low. So four distorted starting structures were relaxed again at a k-point where that band lies 0.36 eV higher. None gave a settled structure with those electrons localised in the gap. A DX centre isn't ruled out."], "on_the_method": {"known_error": "Twenty donors' levels were 0.13 eV from measured ones on average, but the eight deeper than 0.1 eV were 0.3 off and the worst 1.2."}}, "run_times": {"this_property": ["Our DFT code, r²SCAN single point (28 atoms, 20 k-points): 19 s on 4 vCPUs (Intel Xeon 6975P-C).", "Our DFT code, HSE06 single point with band energies (28 atoms, 24 k-points, bands at 2 k-points): 3.5 min on 32 vCPUs (AMD EPYC).", "Our DFT code, r²SCAN single point with band energies (28 atoms, 48 k-points, bands at 4 k-points): 11 s on 16 vCPUs (AMD EPYC).", "Our DFT code, r²SCAN DFPT Γ-point phonons, permittivity and Born charges with their ground state (28 atoms, 24 k-points, further k-points of its own for the field's response): 3.0 min on 16 vCPUs (AMD EPYC).", "pydefect, finite-size charge corrections, 11 runs: 2 to 3 s each on 4 vCPUs, summing to 24 s.", "Its runs, timed or not, include those on the perfect crystal, and the semilocal search for the defect's structures."]}}